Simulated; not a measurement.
{"formula": "YCo2BP", "space_group": "I4mm", "property": "relaxed structure and formation energy", "method": {"name": "r²SCAN", "program": "dft", "known_error": "On compounds other than oxides and halides in our tests, it missed measured formation enthalpies by 0.06 eV per atom and volumes by 1.6% on average. Its competing phases and elements may have used any of our builds. Put on one zero, their energies agreed within 0.13 meV per atom in nine of ten, but about one magnetic run in fifty ended in another state."}, "notes": ["A learned potential took the relaxation's first steps, and DFT finished it. No distortion of lower symmetry was looked for, except any that an order of spins or orbitals brings, so the crystal may be unstable against one.", "The hull is built from a list of measured and predicted phases of these elements, in the same method. Most of those were relaxed by a learned potential and then loosely by DFT, which in a few left the potential's cell as it was.", "In our tests the cohesive energies of 22 transition metals missed by 0.4 eV per atom on average, and a compound carries its elements' errors in proportion.", "The states at the Fermi level are averaged over about 0.1 eV.", "Our list of phases has no other structure of this formula, so none was compared.", "r²SCAN puts the magnetic metals Cr, Fe and Co too low in energy beside many of their compounds, so one that has been made can seem unstable, most of all where that element is among its competing phases. In our tests, the formation energies of CoSb, Co₂P, Zr₂Co, HfCo₂, FeGe, FeSi and Cr₃Si lay about 0.1 to 0.2 eV per atom above measured ones, but those of Pt's alloys with Cr or Fe (CrPt₃, FePt, FePt₃ and Fe₃Pt) lay about as far below."], "values": {"formation_energy_eV_per_atom": -0.764, "energy_above_hull_meV_per_atom": 100, "cohesive_energy_eV_per_atom": 5.39, "band_gap_eV": 0.0, "states_at_fermi_level_per_eV_per_atom": 0.39, "unenhanced_sommerfeld_coefficient_mJ_per_K2_per_mol_of_atoms": 0.93, "density_g_per_cm3": 6.48, "volume_Å3_per_atom": 12.74, "magnetic_order": "none", "dimensions_of_bonding": 3, "is_polar": true, "nearest_neighbours_Å": {"Co–B": 2.02, "Co–P": 2.19, "Y–P": 2.88}, "neighbours": {"Y": "4 P at 2.88 Å, 4 B at 2.91 Å, 8 Co (4 at 2.93 and 4 at 3.14 Å) and 4 Y at 3.62 Å [distorted YP₄B₄ cube; 1 more B at 3.48 Å]", "Co": "2 B at 2.02 Å, 2 P at 2.19 Å, 4 Co at 2.56 Å and 4 Y (2 at 2.93 and 2 at 3.14 Å) [CoB₂P₂ tetrahedron, angles 105 to 127°]", "B": "4 Co at 2.02 Å and 4 Y at 2.91 Å", "P": "4 Co at 2.19 Å and 4 Y at 2.88 Å"}, "lowest_mixture_of_other_formulas": [{"formula": "CoB", "space_group": "Pnma", "share_of_atoms": 0.4, "formation_energy_eV_per_atom": -0.287, "structure_is_from": "the Materials Project"}, {"formula": "YP", "space_group": "Fm-3m", "share_of_atoms": 0.4, "formation_energy_eV_per_atom": -1.872, "structure_is_from": "the Materials Project"}, {"formula": "Co", "share_of_atoms": 0.2}], "energy_above_that_mixture_meV_per_atom": 100}, "structure": {"cell": {"a": 3.617, "c": 9.741}, "sites": [["Y", "2a", 0, 0, 0], ["Co", "4b", 0, 0.5, 0.2365], ["B", "2a", 0, 0, 0.6431], ["P", "2a", 0, 0, 0.3633]], "relaxed_in": "r²SCAN", "before_relaxation": {"source": "a calculated one from the Open Quantum Materials Database", "space_group": "I4mm", "cell": {"a": 3.651, "c": 9.601}, "sites": [["Y", "2a", 0, 0, 0], ["Co", "4b", 0, 0.5, 0.2372], ["B", "2a", 0, 0, 0.6394], ["P", "2a", 0, 0, 0.3676]]}}, "notes_on_the_results": {"notes": ["Through its 4 P, Y shares edges with 4 Y, and corners with 4 Y (Y–P–Y 125°). That count leaves out Co and B.", "The formation energy is relative to hcp Y (ferromagnetic in r²SCAN, unlike the real metal; the moments lower that metal by about 40 meV per Y atom), ferromagnetic fcc Co (lower in r²SCAN than its usual form), α-rhombohedral B and black P (measured enthalpies usually start from red P or else from white P, which lies higher).", "No lower state came from starting with parallel or opposed spins."]}, "run_times": {"relaxation_and_ground_state": ["The learned potential PET-OMat, first guess at the structure, which DFT may not use (5 atoms): 15 s on 4 vCPUs (Intel Xeon).", "r²SCAN single point, 11 runs: from 6 s (5 atoms, 512 k-points, light settings) to 29 s (10 atoms, 256 k-points, spin-polarised, light settings) on 4 vCPUs (AMD EPYC), summing to 2.6 min.", "r²SCAN relaxation (5 atoms, 576 k-points, 7 steps): 12 s on 4 vCPUs (AMD EPYC).", "r²SCAN relaxation (5 atoms, 1,600 k-points, 6 steps): 9 s on 16 vCPUs (AMD EPYC).", "r²SCAN single point with band energies (5 atoms, 800 k-points, bands at 278 k-points): 12 s on 4 vCPUs (AMD EPYC).", "Together these used 15 vCPU-minutes."]}}